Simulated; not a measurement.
{"formula": "ScPt2Ga", "space_group": "P6_3/mmc", "property": "plasma frequency and Fermi velocity", "method": {"name": "r²SCAN", "program": "The DFT code and BoltzTraP2 26.3.1", "known_error": "In our tests on 28 metals, its plasma frequencies missed the measured ones by 13% in the median and were mostly too high, most of all in the magnets Fe and FeSn, at 1.7 and 2.6 times the measured."}, "notes": ["BoltzTraP2 interpolated the bands from 150 irreducible k-points. The sums over the Fermi surface are at 300 K, without spin–orbit coupling. The plasma frequency is Drude's, unscreened. All electrons are taken to have one mean free path λ, which isn't calculated. Correlations that make electrons heavier are left out."], "structure": {"cell": {"a": 4.263, "c": 8.672}, "sites": [["Sc", "2c", "1/3", "2/3", 0.25], ["Pt", "4f", "1/3", "2/3", 0.5893], ["Ga", "2a", 0, 0, 0]], "relaxed_in": "r²SCAN", "starting_structure": "a calculated one from the Open Quantum Materials Database"}, "values": {"plasma_frequency_eV": 4.83, "rms_fermi_velocity_1e5_m_per_s": 5.1, "resistivity_times_mean_free_path_1e-16_ohm_m2": 12.3, "lowest_plasma_frequency_eV": 3.98, "highest_plasma_frequency_eV": 5.21, "resistivity_times_mean_free_path_along_best_axis_1e-16_ohm_m2": 10.7, "resistivity_times_mean_free_path_along_worst_axis_1e-16_ohm_m2": 17.1}, "ground_state": {"method": "r²SCAN", "program": "dft", "energy_above_hull_meV_per_atom": 7, "magnetic_order": "none"}, "notes_on_the_results": {"notes": ["The plasma frequency is 5.21 eV in the ab plane and 3.98 along c, with a root mean square of 4.83. On their own k-mesh, these sums have 0.59 states per eV and atom at the Fermi level.", "The resistivity times λ is 10.7 × 10⁻¹⁶ Ω m² in the ab plane and 17.1 along c, with a harmonic mean of 12.3."]}, "run_times": {"this_property": ["r²SCAN single point with band energies, 2 runs (8 atoms, 405 k-points): 14 s (bands at 64 k-points) and 20 s (bands at 150 k-points) on 4 vCPUs (AMD EPYC).", "r²SCAN single point with band energies (8 atoms, 405 k-points, bands at 320 k-points): 12 s on 16 vCPUs (AMD EPYC).", "BoltzTraP2, band interpolation and Boltzmann transport, 2 runs (8 atoms, 5 bands): 8 s (150 irreducible k-points) and 9 s (64 irreducible k-points) on 4 vCPUs (Intel Xeon).", "Together these used 6.6 vCPU-minutes."]}}